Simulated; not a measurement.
{"formula": "Ca6RhSb2", "space_group": "P-62m", "property": "plasma frequency and Fermi velocity", "method": {"name": "r²SCAN+rVV10", "program": "The DFT code and BoltzTraP2 26.3.1", "known_error": "In our tests on 28 metals, its plasma frequencies missed the measured ones by 13% in the median and were mostly too high, most of all in the magnets Fe and FeSn, at 1.7 and 2.6 times the measured."}, "notes": ["BoltzTraP2 interpolated the bands from 176 irreducible k-points. The sums over the Fermi surface are at 300 K, without spin–orbit coupling. The plasma frequency is Drude's, unscreened. All electrons are taken to have one mean free path λ, which isn't calculated. Correlations that make electrons heavier are left out.", "These are the figures of the magnetic order that is given, and can change much with that order.", "The remaining notes are on the crystal's structure and ground state.", "r²SCAN+rVV10 can give a metal moments that are too large, or that the real one lacks, and can choose the wrong order."], "values": {"plasma_frequency_eV": 1.86, "rms_fermi_velocity_1e5_m_per_s": 3.57, "resistivity_times_mean_free_path_1e-16_ohm_m2": 58.0, "lowest_plasma_frequency_eV": 0.9, "highest_plasma_frequency_eV": 2.96, "resistivity_times_mean_free_path_along_best_axis_1e-16_ohm_m2": 25.1, "resistivity_times_mean_free_path_along_worst_axis_1e-16_ohm_m2": 169, "spin_polarisation_of_current_percent": -31}, "structure": {"cell": {"a": 8.207, "c": 4.481}, "sites": [["Ca", "3f", 0.406, 0, 0], ["Ca", "3g", 0.7589, 0, 0.5], ["Rh", "1a", 0, 0, 0], ["Sb", "2d", "1/3", "2/3", 0.5]], "relaxed_in": "r²SCAN+rVV10", "starting_structure": "a calculated one from the Alexandria database"}, "ground_state": {"method": "r²SCAN+rVV10", "program": "dft", "energy_above_hull_meV_per_atom": 38, "magnetic_order": "ferromagnetic"}, "notes_on_the_results": {"notes": ["The plasma frequency is 0.90 eV in the ab plane and 2.96 along c, with a root mean square of 1.86.", "The resistivity times λ is 169 × 10⁻¹⁶ Ω m² in the ab plane and 25.1 along c, with a harmonic mean of 58.0.", "The mean plasma frequency is 1.10 eV for the majority spin and 1.50 eV for the minority spin, which add in squares. In these sums the two spins have 0.05 and 0.26 states per eV and atom, with root-mean-square velocities of 5.38 and 3.13 × 10⁵ m/s. With one relaxation time, the current's spin polarisation is 31%, in favour of the minority spin."]}, "run_times": {"this_property": ["r²SCAN+rVV10 single point with band energies, 5 runs (9 atoms, 432 k-points, spin-polarised): from 22 s (bands at 42 k-points) to 52 s (bands at 320 k-points) on 16 vCPUs (AMD EPYC), summing to 2.9 min.", "BoltzTraP2, band interpolation and Boltzmann transport, 3 runs (9 atoms, 8 bands): from 2 s (42 irreducible k-points) to 2 s (176 irreducible k-points) on 4 vCPUs (AMD EPYC), summing to 6 s.", "Together these used 47 vCPU-minutes."]}}